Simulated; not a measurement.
{"formula": "Zr5Al3", "space_group": "I4/mcm", "property": "surface energy and work function", "of": {"face": "(1 1 0)", "terminations": ["2 Zr, with Al at 0.98 Å beneath it as cut", "Zr2Al2, with 2 Zr at 1.59 Å beneath it as cut"]}, "method": {"name": "r²SCAN on a slab", "program": "dft", "known_error": "In our r²SCAN tests on four faces of Fe and Ni, work functions were 0.25 to 1.0 eV too low, and Fe's mean surface energy matched measurement; other magnets' are untested."}, "notes": ["Those differ slightly, which adds to the error of any difference between the runs, and can by itself fail a check.", "The slab was started in the crystal's magnetic order, and no other was tried at the face.", "The surface stress is rough: in our test on one face of a metal, it went from 0.8 to 1.9 N/m with the mesh and the thickness.", "The moments are sizes, for each element's outermost atoms, however deep those lie. Each is within a sphere whose radius is about 0.4 of its atom's shortest bond, so a change in that bond at the face changes the value by that alone.", "The cut breaks 23.7 Zr–Al (2.90 to 3.13 Å) and 23.7 Zr–Zr (3.18 to 3.51 Å) bonds per nm², for the two new faces together.", "The slab's two sides differ, so its energy and stress are their means, and any pair of numbers is in the order of the terminations.", "The slab is bare and stoichiometric. A learned potential (PET-OMat) chose its cut and starting positions, from which r²SCAN relaxed it, with its middle held. A reconstruction may have been missed, and no other thickness was tried.", "The remaining notes are on the crystal's structure and ground state.", "r²SCAN can give a metal moments that are too large, or that the real one lacks, and can choose the wrong order."], "caution": "The crystal's structure or ground state is in some doubt; see the notes after the results.", "structure": {"cell": {"a": 11.117, "c": 5.369}, "sites": [["Zr", "4b", 0, 0.5, 0.25], ["Zr", "16k", 0.0783, 0.2193, 0], ["Al", "4a", 0, 0, 0.25], ["Al", "8h", 0.1636, 0.6636, 0]], "relaxed_in": "r²SCAN", "starting_structure": "a calculated one from the Materials Project", "slab": {"atoms": 32, "thickness_A": 15.7, "surface_cell": {"a": 5.37, "b": 8.31, "gamma": 71.1}}}, "values": {"mean_surface_energy_J_per_m2": 1.81, "work_function_eV": [3.51, 4.13], "mean_tensile_surface_stress_averaged_over_directions_N_per_m": 1.6, "outer_atoms_move_out_from_slab_middle_A": [{"Zr": -0.1}, {"Al": -0.14, "Zr": -0.13}], "moment_within_spheres_of_topmost_atoms_μB": [{"Zr": 0.41}, {"Zr": 0.05}], "their_moment_within_spheres_in_the_crystal_μB": [{"Zr": 0.36}, {"Zr": 0.03}]}, "measured": ["Measured on Zr5Al3 (phase not stated): work function 3 eV (1550 K, approximate)."], "ground_state": {"method": "r²SCAN", "program": "dft", "energy_above_hull_meV_per_atom": 23, "magnetic_order": "ferromagnetic", "kind_of_order_is_decided_in_this_method": false}, "notes_on_the_results": {"notes": ["The remaining notes are on the crystal's structure and ground state.", "Learned potentials relaxed some other structures of this formula and put them higher, and DFT didn't calculate them, so one may still be lower.", "The magnetic order is undecided, since the lowest states are too close to rank with confidence."]}, "run_times": {"this_property": ["The learned potential PET-OMat, first guess at the structure, which DFT may not use (16 atoms): 10 s on 4 vCPUs (AMD EPYC).", "The learned potential PET-OMat, screening and relaxations of candidate slabs, 3 runs (at most 96 atoms): from 56 s (1 face) to 3.9 min (12 faces) on 16 vCPUs (AMD EPYC), summing to 6.3 min.", "r²SCAN relaxation in a fixed cell, 3 runs (spin-polarised, cell with vacuum): from 2.2 min (32 atoms, 28 k-points, 6 steps) to 5.0 min (48 atoms, 25 k-points, 7 steps) on 16 vCPUs (AMD EPYC), summing to 9.4 min.", "r²SCAN single point, 5 runs (spin-polarised): from 69 s (16 atoms, 686 k-points) to 6.1 min (48 atoms, 49 k-points, cell with vacuum) on 16 vCPUs (AMD EPYC), summing to 14 min.", "r²SCAN single point (32 atoms, 55 k-points, spin-polarised, cell with vacuum): 6.0 min on 16 vCPUs (AMD EPYC).", "Together these used 9.5 vCPU-hours.", "These runs were for 3 cuts of its faces together."]}}